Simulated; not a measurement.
{"formula": "ZnCr2F12", "space_group": "P-1", "property": "Bader charges", "method": {"name": "r²SCAN+U+rVV10 (U = 1 eV on Cr), with Bader's analysis of the density", "program": "our DFT code", "known_error": "In our tests on over 100 crystals, our DFT code's and VASP's mean charges of an element differed by 0.01 e in the median, and by about 0.3 e at most, in perchlorates, where our DFT code's match a calculation with all the electrons."}, "notes": ["Sites are numbered by element in the order of the structure's list, and are given only where an element's atoms differ by 0.05 e or more.", "A Bader charge is not an oxidation state: in a salt it's usually smaller, and in an alloy it also counts how the atoms share the space.", "Our own script averages the atoms' charges, and gives any maximum of the density on a bond between two like atoms of a non-metal or metalloid to those atoms.", "The remaining notes are on the crystal's structure and ground state.", "In our tests on five chlorides and bromides, the gap in r²SCAN with a U was up to 1.5 eV too narrow. We have tested no fluoride, whose gap may be several eV too narrow.", "r²SCAN+U+rVV10 can choose the wrong magnetic order, or give one to a crystal that really has none."], "caution": "The crystal's structure or ground state is in some doubt; see the notes after the results.", "values": {"mean_charges_e": {"Zn": 1.58, "Cr": 2.49, "F": -0.55}, "charges_of_unlike_sites_e": {"F1": -0.63, "F2": -0.47, "F3": -0.62, "F4": -0.45, "F5": -0.65, "F6": -0.46}, "mean_basin_volumes_Å3": {"Zn": 8.3, "Cr": 5.8, "F": 13.0}}, "structure": {"cell": {"a": 4.799, "b": 5.157, "c": 8.349, "alpha": 105.43, "beta": 90.03, "gamma": 116.75}, "sites": [["Zn", "1a", 0, 0, 0], ["Cr", "2i", 0.2628, 0.4891, 0.7353], ["F", "2i", -0.0009, 0.2662, 0.8629], ["F", "2i", 0.0079, 0.7306, 0.4424], ["F", "2i", 0.0645, 0.7238, 0.7968], ["F", "2i", 0.4311, 0.2562, 0.7114], ["F", "2i", 0.4618, 0.2611, 0.0669], ["F", "2i", 0.5042, 0.7361, 0.6349]], "relaxed_in": "r²SCAN+U+rVV10 (U = 1 eV on Cr)", "starting_structure": "a calculated one from the Materials Project"}, "ground_state": {"method": "r²SCAN+U+rVV10", "program": "our DFT code", "energy_above_hull_meV_per_atom": 0, "magnetic_order": "ferromagnetic", "kind_of_order_is_decided_in_this_method": false}, "notes_on_the_results": {"notes": ["The remaining notes are on the crystal's structure and ground state.", "The magnetic order is undecided, since the lowest states are too close to rank with confidence."]}, "run_times": {"this_property": ["Our DFT code, r²SCAN+U+rVV10 single point with Bader charges (15 atoms, 224 k-points, spin-polarised): 55 s on 16 vCPUs (AMD EPYC)."]}}